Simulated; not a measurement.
{"formula": "Sb", "space_group": "R-3m", "property": "dilute substitutional solute", "of": {"solute": "Cu"}, "method": {"name": "r²SCAN+rVV10 supercell, relaxed in a fixed cell and corrected for its strain", "program": "dft", "known_error": "In pure non-magnetic metals, plain r²SCAN missed 22 measured heats of solution by 0.13 eV on average and up to 0.5, 32 changes of volume by 0.6 Å³ and up to 3.8, with transition metals' the worst, and 18 bindings with a vacancy by 0.07 eV and up to 0.2, and all three heats at saturation were 0.3 to 0.7 eV too high."}, "notes": ["One atom of Cu took the place of one of Sb in a supercell of 50 atoms that repeats every 11.3 Å, and the atoms were relaxed in the fixed cell.", "No site between the atoms was calculated. Each relaxation kept its starting symmetry, so a lower form with less would have been missed. Zero-point motion and the entropy of vibrations are left out.", "The values leave out spin–orbit coupling."], "values": {"replaces": "Sb", "heat_of_solution_from_its_element_eV": 1.14, "heat_of_solution_at_saturation_eV": 1.14, "change_of_volume_Å3_per_solute_atom": -17.4}, "structure": {"cell": {"a": 4.327, "c": 11.343}, "sites": [["Sb", "6c", 0, 0, 0.2332]], "relaxed_in": "r²SCAN+rVV10", "starting_structure": "a measured one from the Crystallography Open Database"}, "ground_state": {"method": "r²SCAN+rVV10", "program": "dft", "energy_above_hull_meV_per_atom": 0, "magnetic_order": "none"}, "notes_on_the_results": {"notes": ["Its heat of solution is 1.14 eV, counted from fcc Cu (space group Fm-3m). None of the compounds of Cu that were calculated would form first, so the heat at saturation is the same. The higher that is, the less dissolves.", "Relaxing moves the nearest atoms: 6 Sb by 0.10 to 0.21 Å inwards. By the cell's stress and the host's bulk modulus, each atom of Cu would shrink the crystal by 17.4 Å³, or 57% of a mean atom's volume. For the fixed cell's strain, 0.02 eV has been taken off its energy there. The Cu has next to no moment."]}, "run_times": {"this_property": ["Choice of a supercell: 4 s on 16 vCPUs (Intel Xeon).", "r²SCAN+rVV10 single point, 3 runs (2 atoms, 3,125 k-points): 6 to 8 s each on 4 vCPUs (Intel Xeon), summing to 21 s.", "r²SCAN+rVV10 single point, 2 runs (50 atoms): 69 s (3×3×3 k-mesh, spin-polarised) and 82 s (5×5×5 k-mesh) on 16 vCPUs (AMD EPYC).", "r²SCAN+rVV10 relaxation in a fixed cell, 2 runs (50 atoms, 3×3×3 k-mesh): 79 s (5 steps) and 88 s (8 steps) on 16 vCPUs (AMD EPYC).", "Together these used 87 vCPU-minutes.", "Its runs, timed or not, include those on the perfect crystal, but not any shared ones behind its elements' energies and its competing phases."]}}